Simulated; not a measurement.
{"formula": "CdSnP2", "space_group": "I-42d", "property": "sound speeds, the Debye temperature, and rough estimates of the thermal conductivity", "method": {"name": "Christoffel's equation for sound, starting from the crystal as relaxed in PBEsol", "program": "dft", "run_in": "PBEsol", "by_quantity": ["Debye temperature, longitudinal speed of sound, transverse speed of sound: PBEsol, from the elastic constants"], "in_general": "The elastic constants, from strained cells in the ground state's own method, give the speeds and the Debye temperature. Cahill's model gives the conductivity of a glass, and Slack's formula a rough one for the crystal, with no scattering calculated and the anharmonicity guessed from Poisson's ratio. In our test on 51 measured crystals, with r²SCAN's elastic constants, Slack's was typically off by a factor of 2.6, either way. The ground state's own program gives the stresses. Our own scripts fit the elastic constants to them, and apply the published formulas."}, "structure": {"cell": {"a": 5.887, "c": 11.562}, "sites": [["Cd", "4a", 0, 0, 0], ["Sn", "4b", 0, 0, 0.5], ["P", "8d", 0.254, 0.25, 0.125]], "relaxed_in": "PBEsol", "starting_structure": "a calculated one from the Materials Project"}, "values": {"longitudinal_sound_speed_of_a_polycrystal_in_km/s": 4.65, "shear_sound_speed_of_a_polycrystal_in_km/s": 2.49, "Debye_mean_of_the_sound_speeds_in_km/s": 2.75, "highest_sound_speed_in_any_direction_in_km/s": 4.96, "lowest_sound_speed_in_any_direction_in_km/s": 1.98, "acoustic_impedance_of_a_polycrystal_in_MRayl": 22.6, "Debye_temperature_from_the_elastic_constants_in_K": 280, "least_lattice_thermal_conductivity_at_300_K_by_Cahill's_model_in_W/(m_K)": 0.59, "lattice_thermal_conductivity_at_300_K_by_Slack's_formula_in_W/(m_K)": 3.9}, "notes_on_the_results": {"notes": ["Sound, from the elastic constants by the DFT code's PBEsol: in a polycrystal 4.65 km/s lengthwise and 2.49 in shear, from a bulk modulus of 65.0 GPa, a shear modulus of 30.1 GPa and a density of 4.86 g/cm³. Its acoustic impedance is 22.6 MRayl.", "The three waves' speeds in km/s are 4.33, 2.91 and 2.89 along a; 4.29, 2.91 and 2.91 along c. Over all directions they range from 1.98 to 4.96.", "Debye temperature: 280 K, from a mean speed of 2.75 km/s, which is over the single crystal's directions and weights the slowest waves most.", "Cahill's model gives 0.59 W/(m K) at 300 K for the conductivity that its lattice would have as a glass, which is roughly the least that it could have.", "Slack's formula gives 3.9 W/(m K) at 300 K, for 8 atoms in the primitive cell and a Grüneisen parameter of 1.77, which is only guessed from Poisson's ratio, 0.30. No scattering of phonons was calculated."]}, "run_times": {"this_calculation": ["PBEsol relaxation in a fixed cell for the elastic constants, 4 runs (8 atoms, 12×12×12 k-mesh, 4 steps): 31 to 62 s each on 16 vCPUs (AMD EPYC), summing to 2.9 min."]}}